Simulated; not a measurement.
{"formula": "Zn3BeSe4", "space_group": "P-43m", "property": "point defect", "of": {"defect": "Se on Zn's site"}, "method": {"name": "r²SCAN supercell at one k-point, searched from several starting structures in PBEsol, corrected for its size, and set against HSE06's band edges", "program": "VASP 6.6.1, with our DFT code for the band edges and the permittivity, and pydefect 0.10.1 for the correction"}, "notes": ["The remaining notes are on the crystal's structure and ground state.", "The gap in r²SCAN is typically 20 to 30% too narrow, by our tests."], "caution": "Some of these results are doubtful; see the notes after them.", "values": {"host_band_gap_eV": 2.99, "stable_charges": [2, 1, 0, -2], "further_charges_may_be_stable": true, "transition_levels": [{"charges": "+2/+1", "above_valence_band_eV": 0.25, "below_conduction_band_eV": 2.73}, {"charges": "+1/0", "above_valence_band_eV": 0.69, "below_conduction_band_eV": 2.29}, {"charges": "0/-2", "above_valence_band_eV": 1.9, "below_conduction_band_eV": 1.09}], "formation_energy_with_fermi_level_at_valence_band_top_eV": {"+2": 0.93, "+1": 1.19, "0": 1.88, "-1": 3.82, "-2": 5.68, "-3": 9.54, "-4": null}, "formation_energy_with_fermi_level_in_mid_gap_eV": 1.88, "growth_for_these_energies": {"favours_the_defect": "most", "chemical_potentials_from_elements_at_0_K_eV": {"Se": 0.0, "Zn": -1.7}, "in_equilibrium_with": ["the phases into which the crystal would decompose, in its place", "elemental Se", "solid ZnSe from the Materials Project"]}, "opposite_growth": {"chemical_potentials_from_elements_at_0_K_eV": {"Se": -1.7, "Zn": 0.0}, "in_equilibrium_with": ["the phases into which the crystal would decompose, in its place", "elemental Zn", "solid ZnSe from the Materials Project"], "adds_to_formation_energy_eV": 3.4}, "unpaired_electrons": {"+2": 0, "+1": 1, "0": 0, "-2": 0}, "capture_of_a_carrier": {"charge_before": -2, "captures": "hole", "zero_phonon_line_eV": 1.86, "relaxation_energy_eV": 0.65, "mean_phonon_energy_meV": 18, "huang_rhys_factor": 36.4, "classical_barrier_to_nonradiative_capture_eV": 0.56, "emission_peak_if_radiative_eV": 1.21, "emission_width_at_300_K_eV": 0.44}}, "structure": {"cell": {"a": 5.54}, "sites": [["Zn", "3c", 0, 0.5, 0.5], ["Be", "1a", 0, 0, 0], ["Se", "4e", 0.2367, 0.2367, 0.2367]], "relaxed_in": "r²SCAN", "starting_structure": "a calculated one, made by putting other elements into a structure from the Materials Project or the Crystallography Open Database and relaxing it with the learned potential PET-OMat"}, "ground_state": {"method": "r²SCAN", "program": "our DFT code", "energy_above_hull_meV_per_atom": 17, "magnetic_order": "none"}, "notes_on_the_results": {"notes": ["Charges from +4 to −4 were calculated, in a supercell of 48 atoms whose images lie 9.6 Å apart. There, at one mean-value k-point, away from Γ, VASP relaxed 32 defect structures with PBEsol, and then, with r²SCAN, the best at each charge that the defect held. A relaxation stops, often at its first step in the second functional, once it is predicted to gain under 4 meV more in the first or 8 meV in the second, and that gain is counted. One that runs out of steps may have up to 50 meV left. The size correction (after Kumagai and Oba) uses a static permittivity of 9.0.", "Aligned by the mean electrostatic potential, HSE06's valence-band top lies 0.33 eV below r²SCAN's, and its conduction-band bottom 0.18 eV above r²SCAN's, whose gap is 2.48 eV with the supercell's settings. Unless it is said below, a deep level stays put while those edges move, so its depth changes by that edge's shift.", "The level (0/−2) takes more than one electron at once, but there the charge −1 lies 0.04 eV higher, so near that a negative U isn't shown.", "At a charge of +2, it has 4 Se at 2.58 to 2.61 Å, where Zn had 4 Se at 2.44 Å. At a charge of +1, with one unpaired electron and 79% of the atoms' spin on two Se, it has 4 Se at 2.49 to 2.99 Å, where Zn had 4 Se at 2.44 Å, and lies 0.5 Å off the site. At a charge of 0, it has 3 Se at 2.45 to 2.61 Å, where Zn had 4 Se at 2.44 Å (of which 1 Se is now 3.28 Å away), and lies 0.8 Å off the site. At a charge of −2, it has 2 Se at 2.41 to 2.93 Å and 2 Zn at 2.50 to 2.56 Å, where Zn had 4 Se at 2.44 Å (of which 2 Se are now 3.43 Å away), and lies 1.6 Å off the site, and one Se atom has moved 1.2 Å away from the defect's site.", "These energies put the crystal 17 meV per atom above its competing phases of other formulas, which is within the functional's error, so it is taken as level with them, which narrows the chemical potentials' range or fixes them.", "At a charge of −2 the defect can capture a hole from the valence-band top, which frees 1.86 eV. The atoms then move, by 8.4 amu^½ Å in mass-weighted distance, and give 0.65 eV to phonons, so the emission peaks at 1.21 eV. Of that relaxation, 0.12 eV is the correction for the cell's size, mostly for the ions' polarisation beyond it. The motion and its forces are only those within the cell. By the forces that set off that motion, the phonons' mean energy is 18 meV, and so the Huang–Rhys factor is 36. That makes the band 0.25 eV wide at half its height in the cold, and 0.44 eV at 300 K. The two states' parabolas cross 0.56 eV up, which is the classical barrier to capture without light. Any error in HSE06's gap passes into these energies. This capture is at the level (−1/−2), 1.86 eV above the valence-band top and 1.13 eV below the conduction-band bottom. That isn't among the levels above, since the state at a charge of −1 misses being stable by 0.04 eV where it comes nearest. In that state, with one unpaired electron and 79% of the atoms' spin on two Se, it has 3 Se at 2.43 to 2.92 Å and 1 Zn at 2.65 Å, where Zn had 4 Se at 2.44 Å (of which 1 Se is now 3.36 Å away), and lies 1.1 Å off the site, and one Se atom has moved 0.7 Å away from the defect's site. Stiff modes rule the phonons' mean energy, so the Huang–Rhys factor is a lower bound. In our tests in GaN, this method's emission peaks were 0.15 to 0.9 eV too low.", "At a charge of −2 at least one starting structure didn't settle, or rearranged the whole cell, and is left out. That near the valence-band top, and at so high a charge, (+2/+1) may not lie in the gap at all, given the error of the correction for the cell's size.", "Where this defect's charge is −3 or −4, an atom has left its site, or a carrier lies some way off, so the defect has no clear centre. The size correction's point charge is then put at whichever of several places, among the defect's parts, makes the correction largest. One point charge describes so extended a defect only roughly, so those energies and their levels are less sure.", "With the Fermi level at the valence-band top, the formation energy is 2.03 eV at a charge of +3. By these runs that charge is never stable, and in a larger cell the defect may not keep it.", "With the Fermi level near enough to the conduction-band bottom its energy may be below zero, and if so it would form until it had pushed the Fermi level back.", "The size correction reaches 2.9 eV, so the energy at a charge of −3 and −4 is less sure. The level (+2/+1) lies inside r²SCAN's own valence band, and would leave the gap if it moved with that edge to HSE06's. Only the nearest neighbours are listed, so longer bonds may be left out. HSE06 often makes so wide a gap too narrow, by a few tenths of an eV or, in the widest, by over 2 eV, so levels may lie further from one edge or both than is given, and one just inside the true gap may be missed. The edges' error also passes into the formation energies of charged states, and of those with a shallow or localised carrier.", "At one or more charges, the potentials at the distant atoms, on which the correction for the supercell's size is aligned, disagree among themselves. So that correction is unusually uncertain there, and the values that it's likeliest to spoil aren't given."], "on_the_method": {"known_error": "This sort of defect wasn't checked systematically, but donors' levels deeper than 0.1 eV were 0.4 eV from measured ones on average, and anion vacancies' 0.6 eV; formation energies were 0.5 eV off for Schottky and Frenkel pairs, nearly all in halides, and a like calculation of neutral oxygen vacancies was 0.8 eV off."}}, "run_times": {"this_property": ["Our DFT code, r²SCAN single point (8 atoms, 54 k-points): 6 s on 4 vCPUs (AMD EPYC).", "Our DFT code, HSE06 single point (8 atoms, 54 k-points): 13 s on 16 vCPUs (AMD EPYC).", "Our DFT code, r²SCAN single point with band energies (8 atoms, 108 k-points, bands at 4 k-points): 8 s on 4 vCPUs (AMD EPYC).", "Our DFT code, r²SCAN DFPT Γ-point phonons, permittivity and Born charges with their ground state (8 atoms, 5×5×5 k-mesh, further k-points of its own for the field's response): 22 s on 16 vCPUs (AMD EPYC).", "pydefect, finite-size charge corrections, 36 runs: 2 to 4 s each on 4 vCPUs (AMD EPYC), summing to 2.1 min.", "Its runs, timed or not, include those on the perfect crystal, and any on an element, but not those behind its hull of competing phases."]}}